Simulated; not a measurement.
{"formula": "CdZn2Te3", "space_group": "Cc", "property": "point defect", "of": {"defect": "Te vacancy", "site": ["Te", "4a", 0.133, 0.2598, 0.8716]}, "method": {"name": "HSE06 supercell at one k-point, with the atoms held where r²SCAN+rVV10 left them after a search in PBEsol, and corrected for its size", "program": "VASP 6.6.1, with our DFT code for the band gap and the permittivities, and pydefect 0.10.1 for the correction", "known_error": "Seven anion vacancies' levels were 0.5 eV from measured ones on average."}, "notes": ["Charges from +2 to −4 were calculated, in a supercell of 48 atoms whose images lie 11.6 Å apart. There, at one mean-value k-point, away from Γ, VASP relaxed 25 defect structures with PBEsol, and then, with r²SCAN+rVV10, the best at each charge that the defect held. A relaxation stops, often at its first step in the second functional, once it is predicted to gain under 4 meV more in the first or 8 meV in the second, and that gain is counted. One that runs out of steps may have up to 50 meV left. The size correction (after Kumagai and Oba) uses a static permittivity of 10.4 to 10.5 by axis. Of three sites it is on the one that is lowest at a charge of +2, by 0.01 and 0.05 eV in PBEsol. Its other charges were started only there, and on another site its levels may differ.", "Only the nearest neighbours are listed, so longer bonds may be left out.", "The remaining notes are on the crystal's structure and ground state.", "The gap in r²SCAN+rVV10 is typically 20 to 30% too narrow, by our tests.", "With spin–orbit coupling a gap in r²SCAN+rVV10 is usually too narrow, so it needn't be nearer the real one than the gap without."], "caution": "Some of these results are doubtful; see the notes after them.", "values": {"host_band_gap_eV": 2.01, "stable_charges": [2, 0, -2], "further_charges_may_be_stable": true, "transition_levels": [{"charges": "+2/0", "above_valence_band_eV": 0.91, "below_conduction_band_eV": 1.1}, {"charges": "0/-2", "above_valence_band_eV": 1.65, "below_conduction_band_eV": 0.37}]}, "structure": {"cell": {"a": 7.614, "b": 13.23, "c": 7.596, "beta": 109.18}, "sites": [["Cd", "4a", 0, 0.086, 0], ["Zn", "4a", 0.0006, 0.4169, 0.0019], ["Zn", "4a", 0.0008, 0.2542, 0.5026], ["Te", "4a", 0.1092, 0.4183, 0.3699], ["Te", "4a", 0.133, 0.2598, 0.8716], ["Te", "4a", 0.1357, 0.0927, 0.3904]], "relaxed_in": "r²SCAN+rVV10", "starting_structure": "a calculated one from the Alexandria database"}, "ground_state": {"method": "r²SCAN+rVV10", "program": "our DFT code", "energy_above_hull_meV_per_atom": 5, "magnetic_order": "none"}, "notes_on_the_results": {"notes": ["VASP then ran HSE06 on six of the defect's structures and on the perfect cell, with the atoms held. Those are the states that were stable in r²SCAN or might become so, and the hybrid hasn't tested any other charge. The valence-band top is the perfect cell's highest level, moved by r²SCAN's step from its k-point to the true top, and the gap of 2.0 eV is HSE06's by our DFT code. These values leave out spin–orbit coupling, which narrows the ground state's gap by 0.27 eV.", "As the Fermi level rises through the gap, the defect's charge seems to go from +2 to 0, then −2. (+2/0) lies 0.91 eV above the valence-band top and 1.10 eV below the conduction-band bottom. It takes more than one electron at once (negative U), and there the charge +1 lies 0.44 eV higher. (0/−2) lies 1.65 eV above the valence-band top and 0.37 eV below the conduction-band bottom. It takes more than one electron at once (negative U), and there the charge −1 lies 0.26 eV higher.", "Counting from the valence-band top, the study from r²SCAN+rVV10's energies, in the same gap, has (+2/0) at 0.76 eV; (0/−2) at 1.49 eV.", "At a charge of +2, its 3 nearest Zn (at first 2.65 Å away) move about 0.65 Å outwards, and its nearest Cd (at first 2.81 Å away) moves about 0.65 Å outwards. At a charge of 0, one Cd atom nearby moves 1.2 Å towards the site, and then has 1 Zn at 2.67 Å and 3 Te at 3.04 to 3.21 Å. At a charge of −2, one Cd atom nearby moves 1.2 Å towards the site, and then has 1 Zn at 2.65 Å and 3 Te at 3.09 to 3.20 Å.", "The study in r²SCAN has these doubts, which the hybrid hasn't tested. A separate search, for the crystal's doping limits, found this defect lower, with a formation energy at the valence-band top of 4.82 eV at a charge of −2, though perhaps on another site. So a stable charge or a level may be missing or wrong here."]}, "run_times": {"this_property": ["Our DFT code, r²SCAN single point, 2 runs (12 atoms): 14 s (3×3×3 k-mesh) and 1.9 min (5×5×5 k-mesh) on 4 vCPUs.", "Our DFT code, r²SCAN single point with band energies (12 atoms, 3×3×3 k-mesh, bands at 72 k-points): 14 s on 16 vCPUs (AMD EPYC).", "Our DFT code, r²SCAN single point with band energies (12 atoms, 3×3×3 k-mesh, bands at 5 k-points): 17 s on 4 vCPUs (Intel Xeon Platinum 8488C).", "Our DFT code, HSE06 single point (12 atoms, 3×3×3 k-mesh): 80 s on 16 vCPUs (Intel Xeon).", "Our DFT code, r²SCAN single point with band energies (12 atoms, 4×4×4 k-mesh, bands at 4 k-points): 27 s on 4 vCPUs (Intel Xeon Platinum 8488C).", "Our DFT code, r²SCAN DFPT Γ-point phonons, permittivity and Born charges with their ground state (12 atoms, 36 k-points, 135-point k-mesh for the density and further k-points of its own for the field's response): 2.5 min on 16 vCPUs (AMD EPYC).", "pydefect, finite-size charge corrections, 33 runs: 2 to 3 s each on 4 vCPUs (AMD EPYC), summing to 72 s.", "Its runs, timed or not, include those on the perfect crystal, and the semilocal search for the defect's structures."]}}